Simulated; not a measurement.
{"formula": "Lu2O3", "space_group": "Ia-3", "property": "the elastic constants, and the bulk, shear and Young's moduli", "method": {"name": "small strains, starting from the crystal as relaxed in BEEF-vdW", "program": "VASP 6.6.1", "run_in": "BEEF-vdW", "as_run": ["VASP strained the relaxed crystal, in BEEF-vdW."], "in_general": "The cell is strained slightly along each independent direction, its atoms are relaxed, and the elastic constants are read from the stresses, in the ground state's own method and magnetic order. The moduli are Hill's means for a dense polycrystal at 0 K. They say how a perfect crystal gives at first, and nothing of when it yields or breaks. Our DFT code, VASP or ABINIT gives the forces and stresses, and our own scripts fit the constants to them. Outside our DFT code they also relax the atoms, and they correct VASP's stress for its cutoff."}, "notes": ["VASP strained the relaxed crystal, in BEEF-vdW."], "structure": {"cell": {"a": 10.5}, "sites": [["Lu", "8a", 0, 0, 0], ["Lu", "24d", 0.2828, 0, 0.25], ["O", "48e", 0.0975, 0.1416, 0.6298]], "relaxed_in": "BEEF-vdW", "starting_structure": "a published one from the Crystallography Open Database, whose coordinates are uncertain"}, "values": {"bulk_modulus_in_GPa": 145, "shear_modulus_in_GPa": 69, "Young's_modulus_in_GPa": 178}, "notes_on_the_results": {"notes": ["Elastic constants in GPa (atoms relaxed under strains of about 1%): C₁₁ = 224, C₁₂ = 106, C₄₄ = 76.1.", "A polycrystal, by Hill's mean: bulk modulus 145 GPa, shear modulus 68.7 GPa, Young's modulus 178 GPa, Poisson's ratio 0.30."]}, "run_times": {"this_calculation": ["The learned potential PET-OMat, finite-difference Hessian to precondition DFT's relaxation, 3 runs (40 atoms): 9 to 13 s each on 4 vCPUs (Intel Xeon), summing to 35 s.", "VASP, BEEF-vdW relaxation in a fixed cell for the elastic constants, 3 runs (40 atoms, 32 k-points): from 12 min (2 steps) to 38 min (4 steps) on 32 vCPUs (AMD EPYC), summing to 85 min.", "Together these used 45 vCPU-hours."]}}